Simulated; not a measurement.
{"material": "Hf0.5Zr0.5O2 with Sc on 12.5% of the cation sites and compensating vacancies on 3.12% of the O sites, as a (001) film at -2% biaxial strain", "series": ["Hf0.5Zr0.5O2 with 2n Sc on cation sites and n anion vacancies, in a cell of 32 formula units, as a (001) film at -2% strain: the number n changes", "Hf0.5Zr0.5O2 with 4 X on cation sites and 2 anion vacancies, in a cell of 32 formula units, as a (001) film at -2% strain: the element X changes", "Hf0.5Zr0.5O2 with 4 Sc on cation sites and 2 anion vacancies, in a cell of 32 formula units, as a (001) film: the strain changes", "Fluorite oxides with 4 Sc on cation sites and 2 anion vacancies, in a cell of 32 formula units, as a (001) film at -2% strain: the host changes"], "method": "Plane-wave PAW DFT in our DFT code, with static nuclei, in a neutral periodic cell of 32 formula units, Hf14Zr14Sc4O62. Structures were searched with the learned potential PET-MAD, which also proposed the steps, and relaxed on r²SCAN+rVV10's forces at the k-point (¼, ¼, ¼). Values in r²SCAN, PBEsol and LDA are each relaxed again in that functional, on its own lattice, and HSE06's are single points on the r²SCAN+rVV10 structures. Energies, gaps and charges are taken on four k-points that include Γ, after a search for lower electronic states, which also tries spin in the main method, and in the others if the gap is narrow. A gap is between the last filled and the first empty level there, a defect's included. The smooth cutoff is centred at 570 eV, or 510 eV in HSE06. The film is a bulk cell with no surfaces, whose plane is held at this strain from the same composition's stress-free polar phase (positive is tensile). It can stretch and shear out of that plane. The polar phase's long axis is a, its polar and spacer layers alternate along b, and its polar axis is c. Space groups are those of the pure oxides. Each phase was tested for a plateau by relaxing its atoms further, towards 0.001 eV/Å, and then its cell if they moved, and any fall of over 0.5 meV per formula unit was kept. The cations are in one fixed quasi-random arrangement. Coordinations are Hoppe's effective ones, with their weighted bond lengths. PET-MAD tried each compensating vacancy or guest anion on each site in turn, separately in each stress-free phase. With several such vacancies that reaches only a few of their arrangements, so a phase's lowest one may lie several to tens of meV per formula unit under the one that is given. The search for the tetragonal phase leans against forms in which Hf and Zr lose their eighth bond, and of two searches for a sevenfold phase, one that keeps it whole is preferred to one that half collapses. Each rival phase is clamped to the same plane, in the lowest of the orientations that fit it best. The polar phase has the film's named orientation, and is listed again in its own lowest one, which is the fair match for its rivals. Lattices are in the first one's axes. The orientations that are tried follow the pure phase's shape and symmetry, so with dopants or vacancies an untried one can lie lower. The other methods keep the main one's orientations, which needn't be their lowest, as the functionals differ in how far they favour a denser one. A phase that wasn't found may last in an orientation that fits less well. Two cells' levels are lined up by the mean electrostatic potential at their O atoms. There is no vibrational, surface or interface energy.", "known_errors": ["The checks against measurements give mean differences, for r²SCAN+rVV10 unless another method is named. Our marks were set beforehand. A value's is in brackets, and changes between compositions or stresses have to be within 50% of their size, with 80% going the right way.", "The polar phase's lattice constants, against measured ones of HfO2 with Ce, Y or Zr and of ZrO2: 0.6% off on 16 values (mark 1%). This met our marks.", "The HSE06 gap, against a film of Hf0.5Zr0.5O2: 6% too high on 1 value (mark 10%). This met our marks.", "The tetragonal phase's energy over the monoclinic's at 0 K, against the heats of that change in hot HfO2 and ZrO2: 28% too high on 2 values (mark 30%); the change is 98% off. This missed our marks.", "Whether the dopants with which one lab found a high remanent polarisation (Y, La, Sr, Ba, Nd, Sm and Er) favour polar over monoclinic HfO2, at 6.25%, more than those with a low one (Al, Ga, In, Mg, Co and Ni): 42 of 42 pairs go the right way. This met our marks. The order within either group wasn't tested.", "Which way HfO2's phases move with more Y, Sr, Ba, Mg or Ce, against experiment: 5 of 6 go the right way. This met our marks. The wrong one is Mg's.", "Other dopants weren't checked, nor the effects of vacancies or strain.", "VASP's r²SCAN+rVV10 differs by 6% on 23 energies (of 36 meV per formula unit on average).", "In undoped crystals, on 33 energies (of 47 meV per formula unit on average), the differences from the RPA are 6% for r²SCAN+rVV10, 33% for r²SCAN, 13% for PBEsol, 35% for LDA and 50% for HSE06.", "A doped cell's stress-free phases are searched twice, the second time harder. So a lower form may remain.", "Another quasi-random arrangement of the dopants changed 84 energies between phases by 24% on average, and 28 meV per formula unit at most."], "doubts": ["Some of these results are doubtful; see the notes after them."], "energy_over_the_polar_phase_meV_per_formula_unit": {"monoclinic (P2₁/c)": {"r²SCAN+rVV10": -12.1, "r²SCAN": -28.9, "PBEsol": -26.6, "LDA": -6.7, "HSE06": -35.1, "methods_agree_on_the_sign": "yes"}, "antipolar orthorhombic (Pbca)": {"r²SCAN+rVV10": -38.4, "r²SCAN": -34.7, "PBEsol": -33.4, "LDA": -36.4, "HSE06": -35.3, "methods_agree_on_the_sign": "yes"}, "tetragonal (P4₂/nmc)": {"r²SCAN+rVV10": -7.7, "r²SCAN": -6.4, "PBEsol": -6.9, "LDA": -28.2, "HSE06": -7.0, "methods_agree_on_the_sign": "yes"}, "best-oriented polar": {"r²SCAN+rVV10": -24.4, "r²SCAN": -23.7, "PBEsol": -22.7, "LDA": -25.0, "HSE06": -28.0, "methods_agree_on_the_sign": "yes"}}, "lowest_of_these": {"r²SCAN+rVV10": "antipolar", "r²SCAN": "antipolar", "PBEsol": "antipolar", "LDA": "antipolar", "HSE06": "antipolar or monoclinic (within 2 meV)"}, "changes": {"from": "Hf0.5Zr0.5O2 with Sc on 12.5% of the cation sites and compensating vacancies on 3.12% of the O sites, as a (001) film at 0% biaxial strain", "the monoclinic (P2₁/c) phase's energy over that of the polar phase in the film's named orientation, in meV per formula unit": {"r²SCAN+rVV10": 13.5, "r²SCAN": 10.9, "PBEsol": 14.2, "LDA": 20.2, "HSE06": 12.7, "methods_agree_on_the_sign": "yes"}, "the antipolar orthorhombic (Pbca) phase's energy over that of the polar phase in the film's named orientation, in meV per formula unit": {"r²SCAN+rVV10": -31.4, "r²SCAN": -31.2, "PBEsol": -29.5, "LDA": -31.9, "HSE06": -34.1, "methods_agree_on_the_sign": "yes"}, "the tetragonal (P4₂/nmc) phase's energy over that of the polar phase in the film's named orientation, in meV per formula unit": {"r²SCAN+rVV10": -20.1, "r²SCAN": -19.0, "LDA": -26.8, "HSE06": -22.7, "methods_agree_on_the_sign": "yes", "note": "The other case's record lists a doubt on this."}, "the best-oriented polar phase's energy over that of the polar phase in the film's named orientation, in meV per formula unit": {"r²SCAN+rVV10": -24.4, "r²SCAN": -23.7, "PBEsol": -22.7, "LDA": -25.0, "HSE06": -28.0, "methods_agree_on_the_sign": "yes"}, "the polar phase's gap, in eV": {"r²SCAN+rVV10": 0.05, "r²SCAN": 0.06, "PBEsol": 0.02, "LDA": -0.02, "HSE06": 0.07, "methods_agree_on_the_sign": "too close to tell"}, "the polar phase's last filled and first empty levels, in eV": {"HSE06": [0.09, 0.15]}}, "phases": {"polar orthorhombic (Pca2₁)": {"search": "PET-MAD relaxed 17 starts, of which 17 kept this phase, and r²SCAN+rVV10 refined 1.", "r²SCAN+rVV10": {"a_b_c_A": [5.111, 4.943, 5.143], "angles_deg": [89.7, 89.7, 90.0], "volume_per_cation_site_A3": 32.49, "by_element": {"Sc": {"coordination": 6.3, "bond_A": 2.121, "bader_charge_e": 2.12}, "Hf": {"coordination": 6.7, "bond_A": 2.111, "bader_charge_e": 2.72}, "Zr": {"coordination": 6.6, "bond_A": 2.13, "bader_charge_e": 2.68}, "O": {"coordination": 3.5, "bond_A": 2.121, "bader_charge_e": -1.36}}, "mean_anion_shifts_from_fluorite_A": {"tetragonal_along_a": 0.273, "polar_along_c": 0.207, "antipolar_along_c": 0.201}, "mean_stress_in_the_plane_GPa": -9.4, "rms_shift_from_the_pure_phase_A": 0.23}, "r²SCAN": {"a_b_c_A": [5.13, 4.953, 5.155], "angles_deg": [89.7, 89.6, 90.0]}, "PBEsol": {"a_b_c_A": [5.105, 4.937, 5.136], "angles_deg": [89.7, 89.6, 90.0]}, "LDA": {"a_b_c_A": [5.039, 4.906, 5.098], "angles_deg": [89.3, 89.8, 90.0]}, "gap_eV": {"r²SCAN+rVV10": 4.14, "r²SCAN": 4.17, "PBEsol": 3.66, "LDA": 3.66, "HSE06": 5.3}, "lowest_sites_found": [{"what": "anion vacancy", "bonded_sites": ["Hf", "Sc", "Zr"], "nearest_dopant_A": 2.0, "nearest_vacancy_A": 5.7}, {"what": "anion vacancy", "bonded_sites": ["Sc", "Zr", "Zr"], "nearest_dopant_A": 2.2, "nearest_vacancy_A": 5.7}]}, "monoclinic (P2₁/c)": {"search": "PET-MAD relaxed 20 starts, of which 20 kept this phase, and r²SCAN+rVV10 refined 4.", "r²SCAN+rVV10": {"a_b_c_A": [5.111, 4.943, 5.362], "angles_deg": [98.0, 90.0, 90.0], "volume_per_cation_site_A3": 33.54, "by_element": {"Sc": {"coordination": 6.1, "bond_A": 2.099, "bader_charge_e": 2.1}, "Hf": {"coordination": 6.5, "bond_A": 2.099, "bader_charge_e": 2.71}, "Zr": {"coordination": 6.5, "bond_A": 2.115, "bader_charge_e": 2.67}, "O": {"coordination": 3.4, "bond_A": 2.106, "bader_charge_e": -1.35}}, "mean_stress_in_the_plane_GPa": -10.3}, "r²SCAN": {"a_b_c_A": [5.13, 4.953, 5.386], "angles_deg": [98.1, 90.1, 90.0]}, "PBEsol": {"a_b_c_A": [5.105, 4.937, 5.365], "angles_deg": [98.3, 90.1, 90.0]}, "LDA": {"a_b_c_A": [5.039, 4.906, 5.328], "angles_deg": [98.4, 90.1, 90.0]}, "gap_eV": {"r²SCAN+rVV10": 3.96, "r²SCAN": 4.0, "PBEsol": 3.55, "LDA": 3.5, "HSE06": 5.1}, "last_filled_and_first_empty_levels'_shifts_from_the_polar_phase_eV": {"HSE06": [-0.16, -0.36]}, "lowest_sites_found": [{"what": "anion vacancy", "bonded_sites": ["Hf", "Sc", "Zr"], "nearest_dopant_A": 2.0, "nearest_vacancy_A": 3.9}, {"what": "anion vacancy", "bonded_sites": ["Hf", "Hf", "Sc"], "nearest_dopant_A": 2.0, "nearest_vacancy_A": 3.9}]}, "antipolar orthorhombic (Pbca)": {"search": "PET-MAD relaxed 18 starts, of which 18 kept this phase, and r²SCAN+rVV10 refined 1.", "r²SCAN+rVV10": {"a_b_c_A": [5.111, 4.943, 5.229], "angles_deg": [90.5, 89.2, 90.0], "volume_per_cation_site_A3": 33.03, "by_element": {"Sc": {"coordination": 6.4, "bond_A": 2.134, "bader_charge_e": 2.12}, "Hf": {"coordination": 6.7, "bond_A": 2.122, "bader_charge_e": 2.72}, "Zr": {"coordination": 6.5, "bond_A": 2.135, "bader_charge_e": 2.68}, "O": {"coordination": 3.4, "bond_A": 2.129, "bader_charge_e": -1.36}}, "mean_stress_in_the_plane_GPa": -2.2}, "r²SCAN": {"a_b_c_A": [5.13, 4.953, 5.24], "angles_deg": [90.5, 89.3, 90.0]}, "PBEsol": {"a_b_c_A": [5.105, 4.937, 5.222], "angles_deg": [90.5, 89.2, 90.0]}, "LDA": {"a_b_c_A": [5.039, 4.906, 5.182], "angles_deg": [90.4, 89.2, 90.0]}, "gap_eV": {"r²SCAN+rVV10": 4.14, "r²SCAN": 4.19, "PBEsol": 3.69, "LDA": 3.68, "HSE06": 5.28}, "last_filled_and_first_empty_levels'_shifts_from_the_polar_phase_eV": {"HSE06": [-0.21, -0.23]}, "lowest_sites_found": [{"what": "anion vacancy", "bonded_sites": ["Hf", "Sc", "Zr"], "nearest_dopant_A": 2.0, "nearest_vacancy_A": 4.6}, {"what": "anion vacancy", "bonded_sites": ["Sc", "Zr", "Zr"], "nearest_dopant_A": 2.1, "nearest_vacancy_A": 4.6}]}, "tetragonal (P4₂/nmc)": {"search": "PET-MAD relaxed 18 starts, of which 18 kept this phase, and r²SCAN+rVV10 refined 3.", "r²SCAN+rVV10": {"a_b_c_A": [5.111, 4.943, 5.156], "angles_deg": [90.3, 90.1, 90.0], "volume_per_cation_site_A3": 32.57, "by_element": {"Sc": {"coordination": 6.3, "bond_A": 2.141, "bader_charge_e": 2.12}, "Hf": {"coordination": 6.8, "bond_A": 2.138, "bader_charge_e": 2.73}, "Zr": {"coordination": 6.8, "bond_A": 2.152, "bader_charge_e": 2.69}, "O": {"coordination": 3.5, "bond_A": 2.145, "bader_charge_e": -1.36}}, "mean_stress_in_the_plane_GPa": -3.7, "rms_shift_from_the_pure_phase_A": 0.14, "share_of_Hf_and_Zr_with_eight_bonds_of_those_that_vacancies_allow": 1}, "r²SCAN": {"a_b_c_A": [5.13, 4.953, 5.197]}, "PBEsol": {"a_b_c_A": [5.105, 4.937, 5.143], "angles_deg": [90.3, 90.1, 90.0]}, "LDA": {"a_b_c_A": [5.039, 4.906, 5.082], "angles_deg": [90.2, 90.1, 90.0]}, "gap_eV": {"r²SCAN+rVV10": 4.55, "r²SCAN": 4.54, "PBEsol": 4.03, "LDA": 3.98, "HSE06": 5.7}, "last_filled_and_first_empty_levels'_shifts_from_the_polar_phase_eV": {"HSE06": [-0.13, 0.26]}, "lowest_sites_found": [{"what": "anion vacancy", "bonded_sites": ["Hf", "Hf", "Sc", "Zr"], "nearest_dopant_A": 2.1, "nearest_vacancy_A": 5.6}, {"what": "anion vacancy", "bonded_sites": ["Hf", "Sc", "Sc", "Zr"], "nearest_dopant_A": 2.0, "nearest_vacancy_A": 5.6}]}, "best-oriented polar": {"search": "PET-MAD relaxed 18 starts, of which 18 kept this phase, and r²SCAN+rVV10 refined 1.", "r²SCAN+rVV10": {"a_b_c_A": [5.111, 4.943, 5.254], "angles_deg": [90.0, 89.8, 90.0], "volume_per_cation_site_A3": 33.19, "by_element": {"Sc": {"coordination": 6.2, "bond_A": 2.127, "bader_charge_e": 2.12}, "Hf": {"coordination": 6.6, "bond_A": 2.121, "bader_charge_e": 2.72}, "Zr": {"coordination": 6.5, "bond_A": 2.132, "bader_charge_e": 2.68}, "O": {"coordination": 3.4, "bond_A": 2.127, "bader_charge_e": -1.36}}, "mean_stress_in_the_plane_GPa": -2.8}, "r²SCAN": {"a_b_c_A": [5.13, 4.953, 5.268], "angles_deg": [90.0, 89.8, 90.0]}, "PBEsol": {"a_b_c_A": [5.105, 4.937, 5.245], "angles_deg": [90.0, 89.8, 90.0]}, "LDA": {"a_b_c_A": [5.039, 4.906, 5.2], "angles_deg": [90.0, 89.7, 90.0]}, "gap_eV": {"r²SCAN+rVV10": 4.08, "r²SCAN": 4.11, "PBEsol": 3.64, "LDA": 3.65, "HSE06": 5.23}, "last_filled_and_first_empty_levels'_shifts_from_the_polar_phase_eV": {"HSE06": [-0.12, -0.19]}}, "non-polar orthorhombic (Pbcn)": {"not_found": "It wasn't found without stress, so it wasn't tried as a film."}}, "r²SCAN+rVV10_structure_of_the_polar_phase": {"cell_A": [[10.223, 0.0, 0.0], [0.0, 9.886, 0.0], [0.063, 0.059, 10.286]], "fractional_positions": {"Sc": "0.0206 0.0026 0.9970; 0.2345 0.5112 0.2692; 0.5127 0.5127 0.4951; 0.4858 0.7318 0.7317", "Hf": "0.0173 0.0106 0.4938; 0.9825 0.2368 0.7439; 0.0122 0.5067 0.5027; 0.9842 0.7363 0.2461; 0.2673 0.2459 0.5003; 0.2647 0.7410 0.4970; 0.5108 0.2519 0.2753; 0.4849 0.2449 0.7541; 0.5101 0.5183 0.9911; 0.4850 0.7390 0.2437; 0.7284 0.0072 0.7536; 0.7701 0.2407 0.9961; 0.7666 0.2401 0.5004; 0.7650 0.7421 0.9909", "Zr": "0.9937 0.2393 0.2434; 0.0107 0.5005 0.9982; 0.9832 0.7459 0.7493; 0.2508 0.0062 0.2511; 0.2354 0.0082 0.7434; 0.2506 0.2414 0.9946; 0.2356 0.5144 0.7480; 0.2379 0.7393 0.0151; 0.5156 0.0254 0.0265; 0.5109 0.9989 0.5087; 0.7474 0.0022 0.2557; 0.7297 0.5107 0.2414; 0.7302 0.5096 0.7454; 0.7655 0.7380 0.4972", "O": "0.1433 0.1181 0.1213; 0.1261 0.1453 0.3695; 0.1298 0.1475 0.6185; 0.1187 0.1458 0.8699; 0.1264 0.3683 0.1565; 0.1719 0.4077 0.4322; 0.0664 0.4110 0.6787; 0.1815 0.4123 0.9188; 0.1229 0.6215 0.1329; 0.1148 0.6446 0.3780; 0.1318 0.6495 0.6263; 0.1065 0.6409 0.8800; 0.1037 0.8737 0.1572; 0.1779 0.9074 0.4148; 0.0692 0.9092 0.6637; 0.1831 0.8946 0.9018; 0.3880 0.1638 0.1392; 0.3747 0.1132 0.3815; 0.3846 0.1146 0.6294; 0.3685 0.0931 0.8870; 0.4071 0.3645 0.3983; 0.3167 0.3431 0.6751; 0.4204 0.3522 0.9222; 0.3738 0.6068 0.1253; 0.3673 0.6202 0.3711; 0.3778 0.6029 0.6183; 0.3635 0.6412 0.8773; 0.3591 0.8797 0.1126; 0.4188 0.8574 0.3964; 0.3291 0.8537 0.6531; 0.6456 0.1483 0.1349; 0.6231 0.1355 0.3876; 0.6335 0.1462 0.6332; 0.6151 0.1514 0.8854; 0.5592 0.4126 0.1637; 0.6644 0.3885 0.3997; 0.5674 0.4054 0.6706; 0.6786 0.4101 0.9259; 0.6275 0.6513 0.1165; 0.6187 0.6475 0.3650; 0.6310 0.6411 0.6150; 0.6145 0.6485 0.8669; 0.5765 0.9170 0.1925; 0.6809 0.9066 0.4353; 0.5662 0.9085 0.6820; 0.6526 0.9050 0.9331; 0.8927 0.1050 0.1249; 0.8732 0.1092 0.3758; 0.8804 0.1011 0.6221; 0.8632 0.1047 0.8719; 0.8385 0.3537 0.1624; 0.9278 0.3437 0.4198; 0.8198 0.3432 0.6685; 0.9335 0.3362 0.9181; 0.8787 0.6078 0.1207; 0.8659 0.5998 0.3721; 0.8822 0.6078 0.6246; 0.8637 0.6016 0.8739; 0.8257 0.8424 0.1670; 0.9285 0.8474 0.4121; 0.8144 0.8411 0.6778; 0.9221 0.8458 0.9197"}}, "notes_on_the_results": {"doubts": ["The cell that is listed as the polar phase is strongly distorted, and lies 26% of the way to the tetragonal phase. The other energies count from it.", "Of the Hf and Zr that could have eight bonds in the tetragonal cell, fewer keep them in r²SCAN (67%) than in r²SCAN+rVV10 (100%). So that cell has distorted there, and part of the difference between the functionals is one of structure."]}, "run_times": ["one phase's search with PET-MAD, and its r²SCAN+rVV10 relaxations in our DFT code, 5 runs (94 atoms): 1,087 to 2,029 s each on 4 vCPUs (AMD EPYC).", "one phase's search with PET-MAD, and its r²SCAN+rVV10 relaxations in our DFT code, 5 runs (94 atoms): 1,656 to 3,389 s each on 8 vCPUs (AMD EPYC).", "tighter r²SCAN+rVV10 relaxations of the phases in our DFT code, 6 runs (94 atoms): 66 to 97 s each on 8 vCPUs (AMD EPYC 9755, Intel Xeon).", "one phase's r²SCAN+rVV10 relaxations in our DFT code as a clamped film, with starts and steps from PET-MAD, 5 runs (94 atoms): 169 to 714 s each on 8 vCPUs (AMD EPYC, AMD EPYC 9755).", "r²SCAN+rVV10 single points in our DFT code, with a search for lower electronic states and Bader charges (94 atoms): 2,215 s on 8 vCPUs (AMD EPYC 9755).", "the phases, bands and saddle relaxed again in r²SCAN, in our DFT code, with steps from PET-MAD (94 atoms): 6,482 s on 8 vCPUs (AMD EPYC 9755).", "tighter r²SCAN relaxations of the phases in our DFT code (94 atoms): 354 s on 8 vCPUs (AMD EPYC 9755).", "r²SCAN single points in our DFT code, with a search for lower electronic states (94 atoms): 990 s on 8 vCPUs (AMD EPYC 9755).", "the phases, bands and saddle relaxed again in PBEsol, in our DFT code, with steps from PET-MAD (94 atoms): 3,903 s on 8 vCPUs (AMD EPYC 9755).", "tighter PBEsol relaxations of the phases in our DFT code (94 atoms): 215 s on 8 vCPUs (AMD EPYC 9755).", "PBEsol single points in our DFT code, with a search for lower electronic states (94 atoms): 180 s on 8 vCPUs (AMD EPYC 9755).", "the phases, bands and saddle relaxed again in LDA, in our DFT code, with steps from PET-MAD (94 atoms): 1,104 s on 8 vCPUs (AMD EPYC 9755).", "tighter LDA relaxations of the phases in our DFT code (94 atoms): 171 s on 8 vCPUs (AMD EPYC 9755).", "LDA single points in our DFT code, with a search for lower electronic states (94 atoms): 151 s on 8 vCPUs (AMD EPYC 9755).", "HSE06 single points in our DFT code, with a search for lower electronic states, 2 runs (94 atoms): 14 to 72 s each on one H100."]}